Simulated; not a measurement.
{"material": "NbPd₃ on SiGe(001)", "family": "metallic compounds on silicon and germanium", "design": {"semiconductor": "SiGe", "face": "(001)", "contact": "NbPd3"}, "name": "NbPd₃ on SiGe(001)", "semiconductor": "SiGe", "semiconductor_face": "(001)", "contact": "NbPd3", "contact_structure": "relaxed from COD 1538101", "contact_space_group": "I4/mmm", "spin": "none, so any magnetic order is left out", "terminating_element": null, "segregated_element": null, "method": "Periodic cells of alternating semiconductor and contact, each with two interfaces and its own orientation of the contact, which takes the strain. The learned potential PET-MAD chose each cell's endings and arrangement. Our DFT code then relaxed all but the semiconductor's middle in r²SCAN (PAW, 480 eV). A barrier joins r²SCAN's Fermi level to the bulk's HSE06 band edges through the electrostatic potential in that middle, with spin–orbit coupling in the valence edge. It and the interface energy are means of the cell's two interfaces. The interface energy is against the bulk semiconductor and the strained contact, whose strain energy is the learned potential's, at the chemical potentials given, which are in the middle of any range that is left free, and against the pure element for any added atoms. That with no reservoir has each cell at the potentials that favour it least, of those that the two crystals allow. A relaxation has settled once its forces are under 0.12 eV/Å and the next step promises under 0.03 eV, or once they are under 0.35 eV/Å and two steps have gained under 0.03 eV.", "check_against_measurements": {"summary": "This method failed its comparison with measurements on such contacts. Against published barriers of 12 compound contacts on Si and Ge, half of them sputtered nitrides and most with one reading, it was 0.30 eV off (root mean square). The difference between two contacts was 0.36 eV off, which is worse than the 0.26 eV of predicting none, and had the right sign in only 7 of 18 pairs that differ by 0.2 eV or more. Three of the nitrides, including the worst miss, had an amorphous layer at the interface, which the calculation lacks, but it fails without them too. SiGe and interface energies are unchecked. So these values are this method's, and aren't known to be a real contact's.", "properties": {}}, "notes": ["every interface is clean and at 0 K; the search lets the outer 3 to 4 Å of each crystal mix, which for a reactive metal can take up most or all of the contact, as that may be only 11 Å thick", "the search is short and can miss the lowest arrangement, and the barriers have no image lowering or band bending", "the k-mesh is shifted to leave out the zone's centre, so states at a band's very edge aren't sampled; a negative barrier means that the Fermi level lies in the band, and its size is rough", "VASP supplied the band edges' small steps from the k-mesh to the true extrema, and the spin–orbit shift", "SiGe is an ordered crystal, which stands for the alloy with equal parts"], "caution": "Some of these results are doubtful; see the notes after them.", "electron_barrier_eV": 0.61, "hole_barrier_eV": 0.42, "hse06_band_gap_eV": 1.03, "interface_energy_J_per_m2": -0.12, "interface_energy_with_no_reservoir_J_per_m2": 0.26, "values_are": "means over the cells", "cells_without_a_result": 0, "barrier_standard_error_eV": 0.15, "barrier_standard_error_is": "from these cells' scatter", "chemical_potentials_against_the_elements_eV": {"Si": 0.01, "Ge": 0.01, "Nb": -0.91, "Pd": -0.29}, "cells": [{"contact_face": "(001)", "contact_strains_percent": [0.5, 0.5], "area_angstrom2": 61.5, "formula": "Ge32Nb12Pd48Si36", "electron_barrier_eV": 0.46, "hole_barrier_eV": 0.58, "interface_energy_J_per_m2": -0.15, "depth_of_the_deepest_atom_whose_bonding_differs_from_the_bulks_angstrom": 4.2, "k_mesh": [4, 4, 1], "largest_force_eV_per_angstrom": 0.105, "relaxation_settled": true, "thickest_mixed_layer_angstrom": 0.7, "contact_atoms": 60, "contact_atoms_over_3.6_angstrom_from_the_semiconductors": 32, "structure_from_the_learned_potential": {"lattice_angstrom": [[7.841, 0.0, 0.0], [0.0, 7.841, 0.0], [3.85, 3.844, 37.704]], "species": ["Nb", "Nb", "Nb", "Nb", "Pd", "Pd", "Pd", "Pd", "Pd", "Pd", "Pd", "Pd", "Pd", "Pd", "Pd", "Pd", "Si", "Si", "Si", "Si", "Pd", "Pd", "Ge", "Ge", "Ge", "Ge", "Si", "Si", "Si", "Si", "Ge", "Ge", "Ge", "Ge", "Si", "Si", "Si", "Si", "Ge", "Ge", "Ge", "Ge", "Si", "Si", "Si", "Si", "Ge", "Ge", "Ge", "Ge", "Si", "Si", "Si", "Si", "Ge", "Ge", "Ge", "Ge", "Si", "Si", "Si", "Si", "Ge", "Ge", "Ge", "Ge", "Si", "Si", "Si", "Si", "Ge", "Ge", "Ge", "Ge", "Si", "Si", "Si", "Si", "Ge", "Ge", "Ge", "Ge", "Pd", "Pd", "Si", "Si", "Si", "Si", "Pd", "Pd", "Pd", "Pd", "Pd", "Pd", "Pd", "Pd", "Pd", "Pd", "Pd", "Pd", "Nb", "Nb", "Nb", "Nb", "Pd", "Pd", "Pd", "Pd", "Pd", "Pd", "Pd", "Pd", "Pd", "Pd", "Pd", "Pd", "Nb", "Nb", "Nb", "Nb", "Pd", "Pd", "Pd", "Pd", "Pd", "Pd", "Pd", "Pd"], "cartesian_positions_angstrom": [[1.96, 5.947, -15.57], [5.883, 5.947, -15.57], [5.881, 2.032, -15.561], [1.96, 2.032, -15.561], [7.842, 0.074, -15.527], [3.922, 0.076, -15.525], [3.922, 3.96, -15.483], [7.842, 3.961, -15.481], [1.961, 0.1, -13.606], [5.885, 0.1, -13.605], [3.922, 5.93, -13.592], [7.843, 5.93, -13.584], [5.884, 3.964, -13.467], [1.96, 3.964, -13.467], [7.844, 1.994, -13.494], [3.924, 1.996, -13.493], [3.923, 3.945, -12.02], [7.843, 3.934, -12.01], [3.924, 7.78, -12.007], [7.844, 7.771, -11.996], [5.86, 6.249, -11.456], [1.982, 6.25, -11.456], [3.923, 1.908, -10.565], [7.843, 1.905, -10.562], [7.844, 5.461, -10.164], [3.923, 5.398, -10.121], [5.882, 1.976, -9.154], [1.963, 1.976, -9.154], [5.888, 5.927, -8.916], [1.959, 5.927, -8.916], [1.96, 3.878, -7.642], [5.886, 3.878, -7.642], [5.882, 0.092, -7.634], [1.962, 0.092, -7.634], [3.922, 3.906, -6.249], [3.921, 0.018, -6.242], [0.001, 3.905, -6.246], [0.001, 0.018, -6.242], [3.921, 5.881, -4.852], [3.921, 1.96, -4.852], [0.0, 5.881, -4.852], [0.0, 1.96, -4.852], [5.881, 1.96, -3.465], [5.881, 5.881, -3.465], [1.96, 1.96, -3.465], [1.96, 5.881, -3.465], [5.881, 3.921, -2.079], [5.881, 0.0, -2.079], [1.96, 3.921, -2.079], [1.96, 0.0, -2.079], [0.0, 0.0, -0.693], [0.0, 3.921, -0.693], [3.921, 0.0, -0.693], [3.921, 3.921, -0.693], [0.0, 1.96, 0.693], [0.0, 5.881, 0.693], [3.921, 1.96, 0.693], [3.921, 5.881, 0.693], [1.96, 5.881, 2.079], [1.96, 1.96, 2.079], [5.881, 5.881, 2.079], [5.881, 1.96, 2.079], [1.96, 0.0, 3.465], [1.96, 3.921, 3.465], [5.881, 0.0, 3.465], [5.881, 3.921, 3.465], [3.921, 3.921, 4.852], [3.921, 0.0, 4.852], [7.841, 3.921, 4.852], [7.841, 0.0, 4.852], [3.834, 5.88, 6.242], [3.834, 1.959, 6.242], [7.88, 5.88, 6.249], [7.88, 1.959, 6.249], [5.837, 5.876, 7.53], [5.837, 1.954, 7.53], [1.944, 5.875, 7.757], [1.944, 1.955, 7.757], [6.336, 3.914, 8.753], [6.326, 7.835, 8.76], [2.016, 7.834, 9.168], [2.016, 3.914, 9.169], [5.509, 5.87, 10.067], [5.508, 1.957, 10.067], [3.982, 7.836, 10.607], [3.98, 3.915, 10.609], [-0.019, 7.837, 10.624], [-0.021, 3.916, 10.625], [1.92, 3.912, 12.1], [1.921, 7.833, 12.101], [-0.05, 1.954, 12.074], [7.791, 5.875, 12.074], [5.826, 7.834, 12.195], [5.826, 3.913, 12.196], [3.813, 5.874, 12.212], [3.813, 1.953, 12.212], [-0.046, 3.915, 14.088], [-0.047, 7.835, 14.088], [3.841, 3.914, 14.131], [3.842, 7.835, 14.131], [1.883, 5.874, 14.172], [1.883, 1.954, 14.172], [5.81, 1.954, 14.18], [5.81, 5.874, 14.18], [5.819, 7.835, 16.141], [5.819, 3.914, 16.141], [1.887, 7.835, 16.15], [1.887, 3.913, 16.151], [7.77, 1.953, 16.139], [7.77, 5.874, 16.139], [3.852, 1.954, 16.15], [3.852, 5.874, 16.15], [5.812, 1.951, 18.155], [5.812, 5.875, 18.152], [1.888, 1.951, 18.157], [1.888, 5.875, 18.154], [3.852, 3.912, 18.158], [3.852, 7.833, 18.157], [7.771, 3.911, 18.16], [7.771, 7.833, 18.159], [3.853, 1.944, 20.171], [3.853, 5.877, 20.161], [7.773, 1.945, 20.173], [7.773, 5.877, 20.162], [5.813, 3.911, 20.163], [5.812, 7.834, 20.174], [1.892, 3.911, 20.163], [1.893, 7.834, 20.174]]}, "structure_relaxed_in_r2scan": {"lattice_angstrom": [[7.841, 0.0, 0.0], [0.0, 7.841, 0.0], [3.857, 3.862, 37.693]], "species": ["Nb", "Nb", "Nb", "Nb", "Pd", "Pd", "Pd", "Pd", "Pd", "Pd", "Pd", "Pd", "Pd", "Pd", "Pd", "Pd", "Si", "Si", "Si", "Si", "Pd", "Pd", "Ge", "Ge", "Ge", "Ge", "Si", "Si", "Si", "Si", "Ge", "Ge", "Ge", "Ge", "Si", "Si", "Si", "Si", "Ge", "Ge", "Ge", "Ge", "Si", "Si", "Si", "Si", "Ge", "Ge", "Ge", "Ge", "Si", "Si", "Si", "Si", "Ge", "Ge", "Ge", "Ge", "Si", "Si", "Si", "Si", "Ge", "Ge", "Ge", "Ge", "Si", "Si", "Si", "Si", "Ge", "Ge", "Ge", "Ge", "Si", "Si", "Si", "Si", "Ge", "Ge", "Ge", "Ge", "Pd", "Pd", "Si", "Si", "Si", "Si", "Pd", "Pd", "Pd", "Pd", "Pd", "Pd", "Pd", "Pd", "Pd", "Pd", "Pd", "Pd", "Nb", "Nb", "Nb", "Nb", "Pd", "Pd", "Pd", "Pd", "Pd", "Pd", "Pd", "Pd", "Pd", "Pd", "Pd", "Pd", "Nb", "Nb", "Nb", "Nb", "Pd", "Pd", "Pd", "Pd", "Pd", "Pd", "Pd", "Pd"], "cartesian_positions_angstrom": [[1.96, 5.931, -15.564], [5.882, 5.931, -15.564], [5.881, 2.019, -15.566], [1.961, 2.019, -15.566], [7.842, 0.03, -15.523], [3.921, 0.03, -15.523], [3.921, 3.979, -15.478], [7.842, 3.978, -15.478], [1.961, 0.096, -13.594], [5.882, 0.097, -13.594], [3.921, 5.91, -13.546], [7.842, 5.91, -13.545], [5.882, 3.952, -13.442], [1.961, 3.952, -13.442], [7.842, 1.982, -13.585], [3.922, 1.982, -13.585], [3.922, 3.812, -12.016], [7.842, 3.811, -12.015], [3.922, 7.833, -12.008], [7.842, 7.832, -12.007], [5.88, 6.42, -11.363], [1.962, 6.421, -11.362], [3.921, 1.889, -10.507], [7.841, 1.889, -10.507], [7.842, 5.414, -10.258], [3.921, 5.41, -10.255], [5.881, 1.947, -9.112], [1.96, 1.947, -9.112], [5.882, 5.918, -8.95], [1.96, 5.918, -8.95], [1.96, 3.875, -7.654], [5.881, 3.875, -7.653], [5.881, 0.058, -7.623], [1.961, 0.059, -7.623], [3.92, 3.912, -6.252], [3.921, 0.009, -6.237], [0.0, 3.912, -6.252], [0.0, 0.009, -6.238], [3.921, 5.881, -4.852], [3.921, 1.96, -4.852], [0.0, 5.881, -4.852], [0.0, 1.96, -4.852], [5.881, 1.96, -3.465], [5.881, 5.881, -3.465], [1.96, 1.96, -3.465], [1.96, 5.881, -3.465], [5.881, 3.921, -2.079], [5.881, 0.0, -2.079], [1.96, 3.921, -2.079], [1.96, 0.0, -2.079], [0.0, 0.0, -0.693], [0.0, 3.921, -0.693], [3.921, 0.0, -0.693], [3.921, 3.921, -0.693], [0.0, 1.96, 0.693], [0.0, 5.881, 0.693], [3.921, 1.96, 0.693], [3.921, 5.881, 0.693], [1.96, 5.881, 2.079], [1.96, 1.96, 2.079], [5.881, 5.881, 2.079], [5.881, 1.96, 2.079], [1.96, 0.0, 3.465], [1.96, 3.921, 3.465], [5.881, 0.0, 3.465], [5.881, 3.921, 3.465], [3.921, 3.921, 4.852], [3.921, 0.0, 4.852], [7.841, 3.921, 4.852], [7.841, 0.0, 4.852], [3.864, 5.88, 6.235], [3.864, 1.96, 6.235], [7.881, 5.88, 6.257], [7.881, 1.96, 6.257], [5.844, 5.878, 7.564], [5.844, 1.957, 7.564], [1.968, 5.879, 7.714], [1.968, 1.958, 7.714], [6.345, 3.917, 8.875], [6.345, 7.838, 8.875], [2.026, 7.838, 9.106], [2.026, 3.918, 9.106], [5.327, 5.877, 9.973], [5.326, 1.957, 9.972], [3.913, 7.837, 10.621], [3.913, 3.916, 10.621], [0.113, 7.836, 10.625], [0.113, 3.916, 10.625], [1.93, 3.915, 12.205], [1.93, 7.836, 12.205], [-0.039, 1.955, 12.052], [7.802, 5.876, 12.052], [5.844, 7.836, 12.154], [5.844, 3.915, 12.154], [3.815, 5.876, 12.207], [3.815, 1.955, 12.207], [-0.07, 3.915, 14.091], [-0.07, 7.836, 14.091], [3.883, 3.915, 14.136], [3.883, 7.836, 14.136], [1.891, 5.875, 14.178], [1.891, 1.955, 14.178], [5.821, 1.954, 14.175], [5.821, 5.875, 14.175], [5.826, 7.835, 16.138], [5.826, 3.915, 16.138], [1.891, 7.835, 16.131], [1.891, 3.915, 16.13], [7.773, 1.955, 16.136], [7.772, 5.874, 16.136], [3.859, 1.955, 16.139], [3.859, 5.874, 16.139], [5.817, 1.955, 18.152], [5.816, 5.876, 18.157], [1.896, 1.955, 18.147], [1.896, 5.875, 18.152], [3.857, 3.915, 18.152], [3.857, 7.833, 18.15], [7.781, 3.915, 18.155], [7.781, 7.833, 18.152], [3.857, 1.946, 20.167], [3.857, 5.881, 20.175], [7.778, 1.947, 20.167], [7.779, 5.881, 20.174], [5.818, 3.913, 20.166], [5.818, 7.841, 20.169], [1.898, 3.913, 20.166], [1.898, 7.841, 20.169]]}}, {"contact_face": "(100)", "contact_strains_percent": [0.5, -2.3], "area_angstrom2": 61.5, "formula": "Ge33Nb11Pd40Si39", "electron_barrier_eV": 0.76, "hole_barrier_eV": 0.27, "interface_energy_J_per_m2": -0.09, "rough_electron_barriers_at_the_semiconductors_upper_and_lower_faces_from_the_field_in_its_middle_eV": [0.69, 0.84], "k_mesh": [4, 4, 1], "largest_force_eV_per_angstrom": 0.071, "relaxation_settled": true, "thickest_mixed_layer_angstrom": 1.9, "contact_atoms": 51, "contact_atoms_over_3.6_angstrom_from_the_semiconductors": 22, "structure_from_the_learned_potential": {"lattice_angstrom": [[7.841, 0.0, 0.0], [0.0, 7.841, 0.0], [2.19, -2.258, 36.846]], "species": ["Nb", "Pd", "Pd", "Pd", "Nb", "Pd", "Pd", "Pd", "Si", "Si", "Si", "Si", "Si", "Pd", "Pd", "Pd", "Pd", "Pd", "Si", "Ge", "Ge", "Ge", "Ge", "Si", "Si", "Si", "Si", "Ge", "Ge", "Ge", "Ge", "Si", "Si", "Si", "Si", "Ge", "Ge", "Ge", "Ge", "Si", "Si", "Si", "Si", "Ge", "Ge", "Ge", "Ge", "Si", "Si", "Si", "Si", "Ge", "Ge", "Ge", "Ge", "Si", "Si", "Si", "Si", "Ge", "Ge", "Ge", "Ge", "Si", "Si", "Si", "Si", "Ge", "Ge", "Ge", "Ge", "Si", "Si", "Si", "Si", "Ge", "Ge", "Ge", "Ge", "Ge", "Si", "Si", "Pd", "Pd", "Pd", "Pd", "Pd", "Nb", "Si", "Si", "Si", "Pd", "Pd", "Pd", "Nb", "Pd", "Pd", "Pd", "Nb", "Pd", "Pd", "Nb", "Nb", "Pd", "Pd", "Pd", "Pd", "Pd", "Pd", "Nb", "Nb", "Pd", "Pd", "Pd", "Pd", "Pd", "Pd", "Nb", "Nb", "Pd", "Pd", "Pd", "Pd"], "cartesian_positions_angstrom": [[5.526, 2.046, -15.264], [3.605, 3.968, -15.012], [3.659, 0.12, -14.997], [7.543, 3.976, -14.953], [1.612, 1.999, -14.89], [1.694, 6.021, -14.892], [5.541, 5.966, -14.921], [7.478, 0.188, -14.902], [7.562, 5.979, -13.615], [5.403, 4.031, -13.346], [1.869, 4.121, -13.244], [5.445, 0.058, -13.176], [2.209, 0.09, -13.009], [6.892, 2.181, -12.969], [3.863, 2.001, -12.936], [3.543, 5.942, -12.794], [0.098, 7.726, -11.991], [6.021, 5.747, -11.752], [0.119, 3.983, -11.635], [3.869, 2.517, -10.475], [3.856, 5.102, -10.449], [7.818, 1.852, -10.421], [0.151, 6.017, -10.207], [1.967, 2.017, -9.078], [5.817, 2.012, -9.094], [5.85, 5.839, -9.067], [2.125, 5.837, -8.938], [5.822, 0.019, -7.715], [2.013, 0.042, -7.67], [5.904, 3.907, -7.621], [1.935, 3.89, -7.565], [3.932, 3.915, -6.236], [3.93, 0.009, -6.24], [-0.014, 3.92, -6.207], [-0.013, -0.0, -6.307], [3.921, 5.881, -4.852], [3.921, 1.96, -4.852], [0.0, 5.881, -4.852], [0.0, 1.96, -4.852], [5.881, 1.96, -3.465], [5.881, 5.881, -3.465], [1.96, 1.96, -3.465], [1.96, 5.881, -3.465], [5.881, 3.921, -2.079], [5.881, 0.0, -2.079], [1.96, 3.921, -2.079], [1.96, 0.0, -2.079], [0.0, 0.0, -0.693], [0.0, 3.921, -0.693], [3.921, 0.0, -0.693], [3.921, 3.921, -0.693], [0.0, 1.96, 0.693], [0.0, 5.881, 0.693], [3.921, 1.96, 0.693], [3.921, 5.881, 0.693], [1.96, 5.881, 2.079], [1.96, 1.96, 2.079], [5.881, 5.881, 2.079], [5.881, 1.96, 2.079], [1.96, 0.0, 3.465], [1.96, 3.921, 3.465], [5.881, 0.0, 3.465], [5.881, 3.921, 3.465], [3.921, 3.921, 4.852], [3.921, 0.0, 4.852], [7.841, 3.921, 4.852], [7.841, 0.0, 4.852], [3.942, 5.876, 6.28], [3.936, 1.97, 6.205], [7.822, 5.892, 6.242], [7.82, 1.936, 6.248], [1.987, 1.935, 7.576], [1.931, 5.879, 7.629], [5.843, 1.991, 7.662], [5.915, 5.867, 7.719], [1.854, 3.884, 8.92], [2.07, 7.833, 9.014], [5.726, 0.02, 9.049], [6.064, 3.902, 9.129], [7.837, 0.942, 10.026], [3.828, 3.791, 10.198], [3.846, 7.718, 10.674], [0.185, 3.575, 10.73], [6.121, 7.564, 11.759], [1.542, 7.603, 11.817], [3.752, 5.672, 11.906], [3.772, 1.869, 11.913], [5.607, 3.791, 11.938], [7.771, 5.692, 12.114], [2.123, 3.743, 12.249], [7.72, 1.708, 12.374], [7.762, 3.735, 13.753], [5.779, 1.735, 13.854], [5.8, 5.709, 13.865], [3.818, 7.645, 13.84], [1.831, 5.706, 13.892], [1.845, 1.733, 13.9], [3.828, 3.729, 14.004], [7.738, 7.593, 14.149], [1.895, 7.638, 15.906], [5.755, 7.644, 15.891], [1.858, 3.718, 15.93], [5.802, 3.716, 15.892], [3.832, 5.69, 15.897], [7.747, 5.638, 15.916], [3.83, 1.754, 15.896], [7.744, 1.784, 15.895], [7.753, 3.711, 17.879], [3.828, 3.715, 17.884], [7.754, 7.638, 17.871], [3.821, 7.639, 17.885], [1.873, 1.758, 17.887], [5.788, 1.751, 17.874], [1.878, 5.676, 17.885], [5.787, 5.682, 17.877], [5.738, 7.634, 19.844], [1.895, 7.637, 19.861], [5.773, 3.716, 19.821], [1.894, 3.723, 19.902], [7.764, 5.644, 19.834], [3.824, 5.664, 19.89], [7.756, 1.783, 19.845], [3.826, 1.762, 19.887]]}, "structure_relaxed_in_r2scan": {"lattice_angstrom": [[7.841, 0.0, 0.0], [0.0, 7.841, 0.0], [2.206, -2.253, 36.817]], "species": ["Nb", "Pd", "Pd", "Pd", "Nb", "Pd", "Pd", "Pd", "Si", "Si", "Si", "Si", "Si", "Pd", "Pd", "Pd", "Pd", "Pd", "Si", "Ge", "Ge", "Ge", "Ge", "Si", "Si", "Si", "Si", "Ge", "Ge", "Ge", "Ge", "Si", "Si", "Si", "Si", "Ge", "Ge", "Ge", "Ge", "Si", "Si", "Si", "Si", "Ge", "Ge", "Ge", "Ge", "Si", "Si", "Si", "Si", "Ge", "Ge", "Ge", "Ge", "Si", "Si", "Si", "Si", "Ge", "Ge", "Ge", "Ge", "Si", "Si", "Si", "Si", "Ge", "Ge", "Ge", "Ge", "Si", "Si", "Si", "Si", "Ge", "Ge", "Ge", "Ge", "Ge", "Si", "Si", "Pd", "Pd", "Pd", "Pd", "Pd", "Nb", "Si", "Si", "Si", "Pd", "Pd", "Pd", "Nb", "Pd", "Pd", "Pd", "Nb", "Pd", "Pd", "Nb", "Nb", "Pd", "Pd", "Pd", "Pd", "Pd", "Pd", "Nb", "Nb", "Pd", "Pd", "Pd", "Pd", "Pd", "Pd", "Nb", "Nb", "Pd", "Pd", "Pd", "Pd"], "cartesian_positions_angstrom": [[5.529, 2.047, -15.227], [3.602, 3.976, -15.005], [3.632, 0.106, -14.972], [7.554, 3.978, -14.958], [1.633, 1.99, -14.897], [1.686, 6.016, -14.884], [5.546, 5.962, -14.941], [7.476, 0.184, -14.917], [7.55, 5.988, -13.607], [5.416, 4.04, -13.345], [1.865, 4.168, -13.235], [5.461, 0.04, -13.184], [2.3, 0.03, -12.903], [6.899, 2.183, -12.942], [3.813, 1.992, -12.936], [3.582, 5.878, -12.808], [0.139, 7.747, -12.01], [6.054, 5.76, -11.732], [0.102, 3.976, -11.659], [3.888, 2.524, -10.476], [3.868, 5.088, -10.449], [7.818, 1.87, -10.411], [0.146, 6.044, -10.197], [1.985, 2.004, -9.082], [5.817, 2.002, -9.086], [5.85, 5.846, -9.049], [2.138, 5.834, -8.946], [5.822, 0.019, -7.705], [2.001, 0.039, -7.668], [5.903, 3.902, -7.626], [1.928, 3.887, -7.581], [3.929, 3.917, -6.242], [3.927, 0.005, -6.236], [-0.015, 3.922, -6.21], [-0.016, -0.004, -6.302], [3.921, 5.881, -4.852], [3.921, 1.96, -4.852], [0.0, 5.881, -4.852], [0.0, 1.96, -4.852], [5.881, 1.96, -3.465], [5.881, 5.881, -3.465], [1.96, 1.96, -3.465], [1.96, 5.881, -3.465], [5.881, 3.921, -2.079], [5.881, 0.0, -2.079], [1.96, 3.921, -2.079], [1.96, 0.0, -2.079], [0.0, 0.0, -0.693], [0.0, 3.921, -0.693], [3.921, 0.0, -0.693], [3.921, 3.921, -0.693], [0.0, 1.96, 0.693], [0.0, 5.881, 0.693], [3.921, 1.96, 0.693], [3.921, 5.881, 0.693], [1.96, 5.881, 2.079], [1.96, 1.96, 2.079], [5.881, 5.881, 2.079], [5.881, 1.96, 2.079], [1.96, 0.0, 3.465], [1.96, 3.921, 3.465], [5.881, 0.0, 3.465], [5.881, 3.921, 3.465], [3.921, 3.921, 4.852], [3.921, 0.0, 4.852], [7.841, 3.921, 4.852], [7.841, 0.0, 4.852], [3.938, 5.879, 6.283], [3.933, 1.971, 6.209], [7.818, 5.89, 6.237], [7.815, 1.937, 6.254], [1.987, 1.946, 7.572], [1.925, 5.888, 7.62], [5.833, 1.986, 7.666], [5.911, 5.851, 7.716], [1.818, 3.898, 8.917], [2.074, 7.837, 9.021], [5.733, 0.009, 9.062], [6.058, 3.891, 9.14], [7.847, 0.95, 10.038], [3.763, 3.803, 10.226], [3.846, 7.718, 10.69], [0.187, 3.584, 10.775], [6.144, 7.578, 11.71], [1.51, 7.597, 11.793], [3.762, 5.675, 11.911], [3.775, 1.881, 11.914], [5.602, 3.787, 11.929], [7.769, 5.691, 12.141], [2.133, 3.754, 12.291], [7.712, 1.727, 12.392], [7.779, 3.743, 13.755], [5.787, 1.752, 13.856], [5.802, 5.696, 13.853], [3.809, 7.66, 13.886], [1.846, 5.697, 13.904], [1.84, 1.747, 13.902], [3.839, 3.725, 14.018], [7.751, 7.587, 14.149], [1.912, 7.642, 15.901], [5.754, 7.638, 15.882], [1.875, 3.718, 15.951], [5.808, 3.721, 15.918], [3.841, 5.693, 15.891], [7.754, 5.649, 15.921], [3.842, 1.755, 15.898], [7.749, 1.771, 15.903], [7.77, 3.71, 17.877], [3.84, 3.716, 17.869], [7.757, 7.638, 17.867], [3.837, 7.637, 17.878], [1.885, 1.76, 17.881], [5.792, 1.749, 17.872], [1.885, 5.677, 17.884], [5.795, 5.682, 17.87], [5.733, 7.622, 19.832], [1.909, 7.653, 19.834], [5.768, 3.721, 19.813], [1.904, 3.724, 19.873], [7.768, 5.654, 19.826], [3.823, 5.666, 19.883], [7.759, 1.761, 19.824], [3.842, 1.751, 19.879]]}}], "notes_on_the_results": {"notes": ["in 1 of its 2 cells the two crystals have mixed, so the interface isn't abrupt: the barrier there is that of the mixed layer found, and not of the contact's own crystal and face, and the interface energy includes the heat of that reaction, as far as this thin cell and short search let it go", "the search could add or remove atoms at the chemical potentials given, as if from a reservoir, and the interface energy includes what that gained; had the two crystals been their only source, with pure elements left over, the same cells would give 0.26 J/m², or less if those elements reacted in turn"]}, "run_times": ["structure search with the learned potential PET-MAD, 4 runs (123 to 157 atoms): 612 to 947 s each on 16 vCPUs (AMD EPYC, Intel Xeon).", "r²SCAN relaxation in our DFT code, 2 runs (123 to 128 atoms): 111 to 166 s each on 16 vCPUs (AMD EPYC).", "r²SCAN single point in our DFT code (128 atoms): 530 s on 16 vCPUs (AMD EPYC).", "r²SCAN single point in our DFT code (123 atoms): 167 s on 16 vCPUs (AMD EPYC)."]}